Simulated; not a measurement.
{"fragment": "CH3CH(CH3)OH", "formula": "C3H8O", "covered_by": "I*, 6 in the cell, or 5.3 a nm²", "face": "Mo(110)", "about": "Part of a network of reactions for the thermal atomic layer deposition of Mo on itself. The slab was cut from the crystal at rev-vdW-DF2's lattice (a = 3.149 Å), and is 6.7 Å thick, with its lowest 50% of atoms held. In rev-vdW-DF2's tests of this slab with Cl, CO and an adatom, a finer k-mesh than the energies' moved an energy of adsorption by up to 0.03 eV (1.5%), a wider cell (where the site was the same) by 0.02 eV (0.8%), and more held layers by 0.02 eV (0.9%), where the percentages are of those energies' mean size. ", "method": "Plane-wave PAW DFT in our DFT code. rev-vdW-DF2 made the structures and vibrations, from starts that learned potentials proposed, and r²SCAN+rVV10, optB88-vdW and RPBE are single points on those structures. optB88-vdW is close kin to rev-vdW-DF2, so their agreement shows little. RPBE has no dispersion, so it binds large fragments too weakly, to the slab and to each other. A star marks what is adsorbed. Energies are electronic, with no zero-point energy unless they say so. PET-MAD ran with D3 dispersion. The slab is Mo64, with its lowest 32 atoms held, in a cell of 1.12 nm² by 27.5 Å, with a dipole correction. Its k-mesh is 2×2 shifted for structures and 3×3 for energies, which are extrapolated from a Gaussian smearing of 0.2 eV. Each energy had a search for lower electronic states. rev-vdW-DF2's also tested for a magnet, and the other methods have spin only where it found one. In a bond or a structure the slab's atoms are marked (s) and the layer's (l), and z is from the slab's highest atom under the layer alone. Atoms count as bonded within 1.22 times the sum of their covalent radii plus 0.1 Å, and hollows of different stacking aren't told apart. Wavenumbers are with the slab held still, so by the reduced mass the stretch of a bond to one of its atoms is too low, by up to about half where that atom is much the lighter. The layer is held still too, so the stretch of a heavy atom's bond to one of its light atoms can be several times too low. The layer's copies are spectators, and whatever the equation names is added to them. Every structure has that same count, which stay whole on the slab but are arranged anew, and its energy is taken against the layer alone, as its own search arranged it, which needn't be the lowest way. What is added can squeeze the spectators into the rest of a small cell, which can cost more than on a wide face at this coverage. Only a metal atom that is added, bare or in a complex, may bond to spectators, and not if one of its ligands is their like. Any other bond to one counts as another species, and so as another step. Whether such a layer would form, or last at a process's temperature, isn't tested here.", "the_layer_alone_in_rev-vdW-DF2": {"copies_by_their_bonds": {"I to 3 Mo": 6}}, "known_errors": ["Against 9 binding energies of H, O and small molecules on Ru, Rh and Ir, derived from measurements, the mean absolute error was 0.33 eV (29% of the mean size) in rev-vdW-DF2, 0.49 (43%) in r²SCAN+rVV10, 0.33 (29%) in optB88-vdW and 0.29 (25%) in RPBE. In rev-vdW-DF2, all of them were too strong. RPBE's error is mostly that of NH₃ and two alkanes, which it binds too weakly or not at all. In rev-vdW-DF2, 7 differences between them of over 0.2 eV (0.61 on average) were 25% off, and 100% had the right sign. So rev-vdW-DF2 missed our pass mark (0.2 eV and 25%, with differences under 50% off and 85% right in sign). Trends between faces are barely tested. No measured case had a halogen, a precursor or a large ligand, or was on Mo or a compound.", "That check is of clean faces. Among spectators only two values were checked, water's binding among O on Ru and CO's barrier to burning among O on Rh (with 0.44 of a layer, against the measured 0.5), and the mean absolute error was 0.18 eV (20% of the mean size) in rev-vdW-DF2, 0.33 (37%) in r²SCAN+rVV10, 0.18 (21%) in optB88-vdW and 0.27 (30%) in RPBE. These are too few for a pass.", "A lower arrangement may exist. A fragment that is no step's reactant has seldom had such a start.", "Of 161 random states and tops on covered faces, a search twice as long from another seed found one lower by over 0.1 eV for 29 (18%), by 1.12 eV at most, and only a higher one for 25. It found one for 1 of the 2 that had none.", "In 14 random cases with no spin in the narrower cells, VASP's r²SCAN+rVV10 gave the saddles' heights over their two ends within 0.008 eV of this program's on average (1.0% of their mean size), and 0.04 eV at worst."], "search": "The learned potential PET-MAD relaxed 72 starts, and then 32 changes to the lowest. Another learned potential relaxed the lowest again. DFT relaxed 4 of the proposed structures.", "reaction": "CH3CH(CH3)OH(g) → CH3CH(CH3)OH*", "its_energy_eV": {"covered": {"rev-vdW-DF2": -0.72, "r²SCAN+rVV10": -0.89, "optB88-vdW": -0.81, "RPBE": 0.43, "range": "1.32 eV, 185% of their mean size (0.17 eV without RPBE)", "signs": "differ, but only by RPBE's"}, "clean": {"rev-vdW-DF2": -1.03, "r²SCAN+rVV10": -1.19, "optB88-vdW": -1.08, "RPBE": -0.13}}, "rise_from_the_clean_face_eV": {"rev-vdW-DF2": 0.31, "r²SCAN+rVV10": 0.3, "optB88-vdW": 0.27, "RPBE": 0.56, "range": "0.29 eV, 81% of their mean size (0.04 eV without RPBE)", "signs": "agree"}, "in_rev-vdW-DF2": {"bonded": "O to 1 Mo", "bonded_on_the_clean_face": "O to 2 Mo", "bonds_to_the_slab_Å": {"O11–Mo(s)": [2.27]}, "own_bonds_Å": {"C1–C5": 1.52, "C5–C7": 1.52, "C5–O11": 1.47}, "bader_charge_e": -0.05, "bader_charges_e": {"C1": 0.02, "C5": 0.44, "C7": 0.01, "O11": -1.12}, "work_function_eV": {"the_layer_alone": 4.17, "with_it": 3.71}, "wavenumbers_cm-1": "78 78 92 103 119 195 229 279 300 377 394 498 790 895 904 913 1057 1116 1142 1250 1315 1341 1351 1366 1424 1426 1440 1450 2933 2936 2971 2999 3009 3032 3033 3389", "to_the_nearest_spectators_Å": ["H12–I(l) 2.56", "H10–I(l) 2.96", "H6–I(l) 2.96"], "structure_Å": "C1 0.00 0.00 4.27; H2 -0.53 0.42 5.14; H3 -0.73 -0.49 3.62; H4 0.72 -0.75 4.63; C5 0.72 1.11 3.52; H6 0.00 1.85 3.16; C7 1.79 1.78 4.35; H8 1.34 2.25 5.23; H9 2.53 1.04 4.71; H10 2.33 2.54 3.78; O11 1.30 0.55 2.29; H12 2.22 0.23 2.48; Mo(s) 1.01 0.78 0.06; I(l) 4.71 -0.32 2.32; I(l) 4.51 3.93 2.33; I(l) -2.81 1.72 2.24"}, "run_times": ["a search for a fragment's layers with the learned potential PET-MAD (74 atoms): 528 s on 16 vCPUs (AMD EPYC).", "anneals by molecular dynamics, and relaxations with a learned potential, and not DFT (70 atoms): 91 s on one shared H100.", "relaxations with a learned potential, and not DFT, 2 runs (70 to 82 atoms): 1 to 2 s each on one shared H100.", "rev-vdW-DF2 relaxation of a slab in our DFT code, 8 runs (70 to 82 atoms): 46 to 311 s each on 16 vCPUs (AMD EPYC, Intel Xeon).", "rev-vdW-DF2 single point on a slab in our DFT code, with a search for lower electronic states, 4 runs (70 to 82 atoms): 26 to 1,137 s each on 16 vCPUs (AMD EPYC, Intel Xeon).", "a search for a fragment's poses with the learned potential PET-MAD (76 atoms): 435 s on 16 vCPUs (AMD EPYC).", "a search for a fragment's poses among spectators with the learned potential PET-MAD (82 atoms): 242 s on 16 vCPUs (Intel Xeon).", "r²SCAN+rVV10 single point on a slab in our DFT code, with a search for lower electronic states, 2 runs (70 to 82 atoms): 209 to 330 s each on 16 vCPUs (AMD EPYC, Intel Xeon).", "optB88-vdW single point on a slab in our DFT code, with a search for lower electronic states, 2 runs (70 to 82 atoms): 52 to 124 s each on 16 vCPUs (AMD EPYC, Intel Xeon).", "RPBE single point on a slab in our DFT code, with a search for lower electronic states, 2 runs (70 to 82 atoms): 50 to 98 s each on 16 vCPUs (AMD EPYC, Intel Xeon).", "rev-vdW-DF2 force constants of an adsorbate by finite differences in our DFT code, 2 runs (82 atoms): 1,461 to 1,573 s each on 16 vCPUs (Intel Xeon)."]}